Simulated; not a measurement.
{"formula": "Sc2Fe3Al", "space_group": "R-3m", "property": "altermagnetism and spin splitting", "method": {"name": "r²SCAN", "program": "dft", "known_error": "Its classing of a given order agreed with a second analysis for all 137 antiferromagnets in our tests, so it is as sure as the calculated order and structure."}, "notes": ["The remaining notes are on the crystal's structure and ground state.", "r²SCAN puts the magnetic metals Cr, Fe and Co too low in energy beside many of their compounds, so one that has been made can seem unstable, most of all where that element is among its competing phases.", "r²SCAN can give a metal moments that are too large, or that the real one lacks, and can choose the wrong order."], "structure": {"cell": {"a": 5.064, "c": 12.423}, "sites": [["Sc", "6c", 0, 0, 0.3783], ["Fe", "9d", 0.5, 0, 0.5], ["Al", "3a", 0, 0, 0]], "relaxed_in": "r²SCAN", "starting_structure": "a guess, made by putting other elements into a known structure and scaling its cell"}, "values": {"is_altermagnet": false, "largest_spin_moment_within_a_sphere_μB": 2.43}, "ground_state": {"method": "r²SCAN", "program": "dft", "energy_above_hull_meV_per_atom": 14, "magnetic_order": "antiferromagnetic"}, "notes_on_the_results": {"notes": ["In the calculated order, spins are parallel out to 2.53 Å, and opposed in half of the Fe–Fe pairs at 4.39 Å and in half at 5.07 Å. The real crystal's pattern can be another.", "It isn't an altermagnet, since a translation takes one spin's atoms to the other's, which makes the two spins' bands the same at every k-point. None of the orders that were searched is one."]}}